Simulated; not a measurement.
{"title": "SiH₂Cl₂(g) → SiHCl₂* + H*, at the two atoms of one dimer (bare Ge and bare Ge) on Ge(001)-2×1", "sort": "dissociative adsorption", "process": "epitaxy on Ge from the vapour, or its doping, pretreatment or contamination", "equation": "SiH₂Cl₂(g) → SiHCl₂* + H*", "surface": "Ge(001)-2×1: rows of dimers, eight to a cell. It is clean. The site is the two atoms of one dimer (Ge and Ge), which are bare. In the equation, * marks a group on the surface.", "molecules": ["dichlorosilane"], "series": [{"series": "dissociative adsorption, as the crystal changes (reaction: SiH₂Cl₂(g) → SiHCl₂* + H*; face: (001)-2×1; cover of the other sites: none; site: the two atoms of one dimer)", "what_changes": "the crystal", "here": "Ge, at the two atoms of one dimer (bare Ge and bare Ge)"}, {"series": "dissociative adsorption, as the reaction changes (crystal: Ge; face: (001)-2×1; cover of the other sites: none; at the two atoms of one dimer (bare Ge and bare Ge))", "what_changes": "the reaction", "here": "SiH₂Cl₂(g) → SiHCl₂* + H*"}, {"series": "dissociative adsorption, as the crystal changes (reaction: SiH₂Cl₂(g) → SiHCl₂* + H*; face: (001)-2×1; cover of the other sites: none; strain: that of growth on Ge; at the two atoms of one dimer (bare Ge and bare Ge))", "what_changes": "the crystal", "here": "Ge"}, {"series": "dissociative adsorption, as the face changes (reaction: SiH₂Cl₂(g) → SiHCl₂* + H*; crystal: Ge; cover of the other sites: none)", "what_changes": "the face", "here": "(001)-2×1, at the two atoms of one dimer (bare Ge and bare Ge)"}, {"series": "dissociative adsorption, as the cover of the other sites changes (reaction: SiH₂Cl₂(g) → SiHCl₂* + H*; crystal: Ge; face: (001)-2×1; at the two atoms of one dimer (bare Ge and bare Ge))", "what_changes": "the cover of the other sites", "here": "none"}, {"series": "dissociative adsorption, as the site changes (reaction: SiH₂Cl₂(g) → SiHCl₂* + H*; crystal: Ge; face: (001)-2×1; cover of the other sites: none)", "what_changes": "the site", "here": "at the two atoms of one dimer (bare Ge and bare Ge)"}, {"series": "dissociative adsorption, as the site's atoms change (reaction: SiH₂Cl₂(g) → SiHCl₂* + H*; crystal: Ge; face: (001)-2×1; cover of the other sites: none; site: the two atoms of one dimer)", "what_changes": "the site's atoms", "here": "at the two atoms of one dimer (bare Ge and bare Ge)"}, {"series": "dissociative adsorption, as the strain changes (reaction: SiH₂Cl₂(g) → SiHCl₂* + H*; crystal: Ge; face: (001)-2×1; cover of the other sites: none; at the two atoms of one dimer (bare Ge and bare Ge))", "what_changes": "the strain", "here": "none"}, {"series": "dissociative adsorption, as the top layers change (reaction: SiH₂Cl₂(g) → SiHCl₂* + H*; crystal: Ge; face: (001)-2×1; cover of the other sites: none; site: the two atoms of one dimer)", "what_changes": "the top layers", "here": "the crystal's own, at the two atoms of one dimer (bare Ge and bare Ge)"}], "method": {"slab": "The slab has 7 atomic layers, and was built at the bulk's r²SCAN+rVV10 lattice constants. Its lowest two layers are held, as is the underside's ending of H. The top's reconstruction and cover were chosen, and weren't tested against others. For this record DFT relaxed all but the 64 held atoms of the slab's 144 (Ge₁₁₂H₃₂), in a periodic cell of 16.00 by 16.00 Å at 90° (2.56 nm²) that is 27.5 Å high.", "dft": "Plane-wave PAW DFT in our DFT code, with a cutoff of 510 eV (around which the plane waves fade out), the single k-point (0.25, 0.25), Gaussian smearing of 0.02 eV and a dipole correction. Each gas is one molecule in a box, at the same cutoff. Structures were converged on r²SCAN+rVV10's own forces, to 0.03 eV/Å unless a doubt says otherwise, by our optimiser, in which a learned potential only chooses the next point. Each energy is then a single point with a search for lower electronic states, magnetic ones included. The values in HSE06-D3(BJ), rev-vdW-DF2 and RPBE are such single points on r²SCAN+rVV10's structures, and not those methods' own minima or saddles. RPBE has no dispersion term, so can put a state that dispersion binds, as it does a large adsorbed molecule, far too high.", "search": "Paths were searched with the potential PET-MAD (PET-MAD-S 1.6, learned from r²SCAN without spin), with D3(BJ) added. From 2 choices of reacting atoms it relaxed 212 poses with the bonds half made, tried to climb from 30 of them to saddles, and drove the bonds from 20 other starts, and found 19 paths, repeats included. Some of those tries were on this slab with its other bare atoms of group IV capped by H, since the potential can let them catch the fragments. A saddle from there was only a first guess on the bare slab. 3 of the lowest paths were then tried in DFT. The record gives one that runs downhill from the gas if there is one, and otherwise the lowest, preferring those without side reactions. Each saddle has a negative curvature in DFT, and was followed down on both sides. A lower path, or another reaction altogether, may exist. Any barrier between the gas and the path's start wasn't searched for in DFT.", "zero_point_terms": "They are harmonic, from the vibrations of 11 atoms at and around the reacting bonds, with all the others held. Each is for r²SCAN+rVV10's own states, and needn't suit a method whose value is between others.", "warnings": "The optimiser's points go through the program's interface for dynamics, which can warn of a trajectory's energy whenever the search jumps to an unrelated structure. A real change of electronic state at a given structure shows against its single point, and is then listed as a doubt."}, "known_errors": ["This sort of step missed our check against measurements. Against 3 measured activation energies of hydrides' and HCl's sticking on Si(001) and Ge(001), with zero-point terms added and the lowest of our mechanisms for each, r²SCAN+rVV10 was off by 0.33 eV on average (98% of their mean size), and too low in each. On the same structures the error was 0.26 eV (77%) in HSE06-D3(BJ), 0.21 eV (62%) in rev-vdW-DF2, 0.19 eV (57%) in RPBE. An apparent activation energy of sticking is only a rough measure of the saddle's energy from the gas.", "In 94 random steps of this kind, a second search with two to four times the tries found a path more than 0.1 eV lower, or one with no barrier, in 6, where barriers averaged 1.0 eV. Six slower ones hadn't ended, and neither search can find a mechanism that wasn't among its routes.", "On our structures, mostly of non-metals, VASP's single points repeated 133 of r²SCAN+rVV10's barriers to 0.008 eV on average (1% of their mean size), and 159 reaction energies to 0.012 eV (1%). A finer k-mesh moved such values by under 0.01 eV on average (under 1%), and by 0.17 eV at most.", "Energies are electronic ones, extrapolated to no smearing, with no zero-point, thermal or entropy terms and no spin–orbit coupling. They hold for this slab and coverage, and the slab's size wasn't varied for this case."], "reacting_bonds": {"site_and_mechanism": "SiHCl₂ goes to a surface Ge atom and H to the other", "bonds_to_form": ["Si145–Ge12", "H148–Ge11"], "bonds_to_break": ["Si145–H148"]}, "outcome": "One saddle was found on the path.", "values": [{"quantity": "barrier", "definition": "The energy of the saddle less that of the adsorbed complex. The path itself starts 0.10 eV above the latter, and no barrier between those two was calculated.", "eV": {"r²SCAN+rVV10": 0.49, "HSE06-D3(BJ)": 0.58, "rev-vdW-DF2": 0.61, "RPBE": 0.58}, "agreement": "The slab's 3 methods with dispersion span 0.12 eV, or 24% of r²SCAN+rVV10's value.", "zero_point_term_to_add_eV": {"r²SCAN+rVV10": -0.05}}, {"quantity": "saddle's energy from the gas", "definition": "The energy of the saddle less that of the reactants apart. It's negative where the saddle lies below the gas's level.", "eV": {"r²SCAN+rVV10": 0.05, "HSE06-D3(BJ)": -0.01, "rev-vdW-DF2": 0.21, "RPBE": 0.73}, "agreement": "The slab's 3 methods with dispersion lie on both sides of zero, and span 0.22 eV. RPBE, without dispersion, has the same sign as r²SCAN+rVV10.", "zero_point_term_to_add_eV": {"r²SCAN+rVV10": -0.04}}, {"quantity": "reverse barrier", "definition": "The energy of the saddle less that of the path's end.", "eV": {"r²SCAN+rVV10": 1.73, "HSE06-D3(BJ)": 1.8, "rev-vdW-DF2": 1.53, "RPBE": 1.55}, "agreement": "The slab's 3 methods with dispersion span 0.27 eV, or 16% of r²SCAN+rVV10's value.", "zero_point_term_to_add_eV": {"r²SCAN+rVV10": -0.04}}, {"quantity": "largest rise", "definition": "Each method's own largest rise from one state to a later one, between the reactants and the products, among the states that it calculated. In r²SCAN+rVV10 it's from the adsorbed complex to the saddle.", "eV": {"r²SCAN+rVV10": 0.49, "HSE06-D3(BJ)": 0.58, "rev-vdW-DF2": 0.61, "RPBE": 0.73}, "agreement": "The slab's 3 methods with dispersion span 0.12 eV, or 24% of r²SCAN+rVV10's value.", "zero_point_term_to_add_eV": {"r²SCAN+rVV10": -0.05}}, {"quantity": "adsorption energy", "definition": "The energy of the adsorbed complex less that of the reactants apart. It's negative where the gas binds, before it reacts. Only places near the reacting sites were searched.", "eV": {"r²SCAN+rVV10": -0.44, "HSE06-D3(BJ)": -0.59, "rev-vdW-DF2": -0.4, "RPBE": 0.15}, "agreement": "The slab's 3 methods with dispersion agree on the sign, and span 0.19 eV, or 43% of r²SCAN+rVV10's value. RPBE, without dispersion, has the opposite sign to r²SCAN+rVV10.", "zero_point_term_to_add_eV": {"r²SCAN+rVV10": 0.01}}, {"quantity": "reaction energy", "definition": "The energy of the path's end less that of the reactants apart. It's negative where the step releases energy. The product is the minimum in which this path ends, and may not be the lowest.", "eV": {"r²SCAN+rVV10": -1.68, "HSE06-D3(BJ)": -1.8, "rev-vdW-DF2": -1.32, "RPBE": -0.82}, "agreement": "The slab's 3 methods with dispersion agree on the sign, and span 0.48 eV, or 29% of r²SCAN+rVV10's value. RPBE, without dispersion, has the same sign as r²SCAN+rVV10.", "zero_point_term_to_add_eV": {"r²SCAN+rVV10": 0.0}}, {"quantity": "reaction energy to the lowest product found", "definition": "The same equation's energy, to the lowest product of a separate search over sites and conformers, which a learned potential proposed and DFT relaxed. No path to that product was calculated. This case's series take this value. Its route or site, before it relaxed: SiHCl₂ goes to a surface Ge atom and H to the other. In it Ge11 is bonded to H148, Ge23, Ge27 and Ge12; Ge12 is bonded to Si145, Ge24, Ge28 and Ge11; Si145 is bonded to H149, Cl146, Cl147 and Ge12; H148 is bonded to Ge11. It's the lower of the two in r²SCAN+rVV10, but in RPBE the product of the plain reaction energy lies lower.", "eV": {"r²SCAN+rVV10": -1.76, "HSE06-D3(BJ)": -1.89, "rev-vdW-DF2": -1.39, "RPBE": -0.77}, "agreement": "The slab's 3 methods with dispersion agree on the sign, and span 0.50 eV, or 28% of r²SCAN+rVV10's value. RPBE, without dispersion, has the same sign as r²SCAN+rVV10."}], "rate_constants": {"about": "log₁₀ of rates in s⁻¹ over one saddle at one site, by harmonic transition-state theory. Each takes its method's energies, and r²SCAN+rVV10's quantum vibrations of the atoms that the zero-point terms cover, with those under 50 cm⁻¹ raised to that. The spread is that of the methods with dispersion. It isn't the whole error, since tunnelling, other paths, anharmonic motion and the other atoms' entropy are left out. None is given where a barrier is too low for the theory, or from a molecule that the method binds by under 3kT. They haven't been checked against measurements, and aren't rates of growth or etching.", "tables": [{"of": "From the gas over the saddle. It's for a free site and an ideal gas at 1 Torr, and holds while adsorbed molecules mostly desorb again. None is given where they would mostly fill the site.", "rates": [{"celsius": 300, "log10_per_second": {"r²SCAN+rVV10": 0.3, "HSE06-D3(BJ)": 0.9, "rev-vdW-DF2": -1.0, "RPBE": -5.6}, "spread_in_decades": 1.9}, {"celsius": 400, "log10_per_second": {"r²SCAN+rVV10": 0.5, "HSE06-D3(BJ)": 0.9, "rev-vdW-DF2": -0.7, "RPBE": -4.6}, "spread_in_decades": 1.6}, {"celsius": 500, "log10_per_second": {"r²SCAN+rVV10": 0.6, "HSE06-D3(BJ)": 1.0, "rev-vdW-DF2": -0.4, "RPBE": -3.8}, "spread_in_decades": 1.4}]}, {"of": "From the adsorbed complex over the saddle. The molecule can desorb instead, so this doesn't rank gases by how readily they react.", "rates": [{"celsius": 300, "log10_per_second": {"r²SCAN+rVV10": 7.7, "HSE06-D3(BJ)": 6.9, "rev-vdW-DF2": 6.6, "RPBE": null}, "spread_in_decades": 1.1}, {"celsius": 400, "log10_per_second": {"r²SCAN+rVV10": 8.2, "HSE06-D3(BJ)": 7.6, "rev-vdW-DF2": 7.3, "RPBE": null}, "spread_in_decades": 0.9}, {"celsius": 500, "log10_per_second": {"r²SCAN+rVV10": 8.7, "HSE06-D3(BJ)": 8.1, "rev-vdW-DF2": 7.9, "RPBE": null}, "spread_in_decades": 0.8}]}, {"of": "Backwards from the path's end over the saddle.", "rates": [{"celsius": 300, "log10_per_second": {"r²SCAN+rVV10": -2.1, "HSE06-D3(BJ)": -2.6, "rev-vdW-DF2": -0.3, "RPBE": -0.5}, "spread_in_decades": 2.3}, {"celsius": 400, "log10_per_second": {"r²SCAN+rVV10": 0.1, "HSE06-D3(BJ)": -0.3, "rev-vdW-DF2": 1.7, "RPBE": 1.5}, "spread_in_decades": 2.0}, {"celsius": 500, "log10_per_second": {"r²SCAN+rVV10": 1.8, "HSE06-D3(BJ)": 1.4, "rev-vdW-DF2": 3.1, "RPBE": 3.0}, "spread_in_decades": 1.7}]}]}, "states": {"about": "All of these are r²SCAN+rVV10's, unless a key names another method. An atom's number is its place in the cell, and a bonded neighbour is any atom within about 1.3 times the sum of the covalent radii, which at a saddle can be a mere contact. Energies count from the surface before the step, with any arriving gas far away. An imaginary wavenumber is from DFT's curvature along a direction that the optimiser's model gave, so its size is a lower limit. Stiff vibrations are the harmonic ones above 1300 cm⁻¹, of the atoms around the reacting bonds alone. Bader's charges are left out where their basins were doubtful, and on a slab with covalent bonds between like atoms, where their signs can mislead. Löwdin's are on another scale, and are too positive by the electrons that their orbitals miss, as their mean shows. A slab's gap and edges are those of the whole thin slab at its k-points, surface states and underside included, so they aren't the material's own. Those points omit Γ, so they can overstate even the slab's gap, and serve only to compare states. Where a molecule has no bound empty level, its LUMO is a state of its box. The dipole is the whole cell's, and is positive where its positive end is on top.", "in_order": [{"state": "the surface before the step", "is": "a minimum", "bonded_neighbours_Å": {"Ge11": "Ge27 2.44, Ge23 2.44, Ge12 2.53", "Ge12": "Ge24 2.53, Ge28 2.53, Ge11 2.53"}, "loewdin_charges_e": {"Ge11": 0.2, "Ge12": -0.09, "mean of all atoms": 0.03}, "gap_eV": {"r²SCAN+rVV10": 0.72, "HSE06-D3(BJ)": 1.07}, "band_edges_from_the_vacuum_eV": {"r²SCAN+rVV10": {"highest_filled": -5.14, "lowest_empty": -4.41}, "HSE06-D3(BJ)": {"highest_filled": -5.23, "lowest_empty": -4.15}}, "dipole_e_Å": -0.1}, {"state": "the arriving gas", "is": "a molecule of SiH₂Cl₂", "lengths_Å": {"Si145–H148": 1.47}, "stiff_vibrations_per_cm": [2268, 2280], "bonded_neighbours_Å": {"Si145": "H148 1.47, H149 1.47, Cl146 2.04, Cl147 2.04", "H148": "Si145 1.47"}, "loewdin_charges_e": {"Si145": 0.97, "H148": -0.08, "mean of all atoms": 0.07}, "homo_lumo_gap_eV": {"r²SCAN+rVV10": 7.38, "HSE06-D3(BJ)": 8.03}}, {"state": "the adsorbed complex", "is": "a minimum off the path, the lowest that was found with the gas whole, which may lie at another site", "energy_eV": -0.44, "lengths_Å": {"Si145–H148": 1.47, "Cl146–Ge11": 2.97, "Si145–Ge15": 3.93}, "stiff_vibrations_per_cm": [2256, 2295], "bonded_neighbours_Å": {"Ge11": "Ge27 2.45, Ge23 2.45, Ge12 2.56", "Ge15": "Ge16 2.52, Ge31 2.52, Ge27 2.52", "Si145": "H148 1.47, H149 1.47, Cl147 2.03, Cl146 2.07", "Cl146": "Si145 2.07", "H148": "Si145 1.47"}, "loewdin_charges_e": {"Ge11": 0.2, "Ge15": -0.13, "Si145": 0.93, "Cl146": -0.18, "H148": -0.06, "mean of all atoms": 0.03}, "gap_eV": {"r²SCAN+rVV10": 0.74, "HSE06-D3(BJ)": 1.09}, "dipole_e_Å": -0.01}, {"state": "the path's start", "is": "a minimum", "energy_eV": -0.34, "lengths_Å": {"Si145–Ge12": 3.9, "H148–Ge11": 2.04, "Si145–H148": 1.51}}, {"state": "the saddle", "is": "a saddle", "energy_eV": 0.05, "lengths_Å": {"Si145–Ge12": 2.66, "H148–Ge11": 1.75, "Si145–H148": 1.67}, "angles_deg": {"H148–Si145–Ge12": 78, "Si145–H148–Ge11": 128}, "imaginary_wavenumber_per_cm": 88, "stiff_vibrations_per_cm": [1399, 2202], "bonded_neighbours_Å": {"Ge11": "H148 1.75, Ge23 2.46, Ge27 2.46, Ge12 2.51", "Ge12": "Ge28 2.47, Ge24 2.47, Ge11 2.51, Si145 2.66", "Si145": "H149 1.48, H148 1.67, Cl146 2.06, Cl147 2.10, Ge12 2.66", "H148": "Si145 1.67, Ge11 1.75"}, "loewdin_charges_e": {"Ge11": 0.16, "Ge12": -0.12, "Si145": 0.89, "H148": -0.07, "mean of all atoms": 0.03}, "gap_eV": {"r²SCAN+rVV10": 0.79, "HSE06-D3(BJ)": 1.14}, "dipole_e_Å": -0.41}, {"state": "the path's end", "is": "a minimum", "energy_eV": -1.68, "lengths_Å": {"Si145–Ge12": 2.36, "H148–Ge11": 1.54, "Si145–H148": 3.97}, "stiff_vibrations_per_cm": [2046, 2205], "bonded_neighbours_Å": {"Ge11": "H148 1.54, Ge23 2.46, Ge27 2.46, Ge12 2.50", "Ge12": "Si145 2.36, Ge24 2.45, Ge28 2.45, Ge11 2.50", "Si145": "H149 1.48, Cl147 2.05, Cl146 2.06, Ge12 2.36", "H148": "Ge11 1.54"}, "loewdin_charges_e": {"Ge11": 0.1, "Ge12": -0.04, "Si145": 0.82, "H148": -0.01, "mean of all atoms": 0.03}, "gap_eV": {"r²SCAN+rVV10": 0.76, "HSE06-D3(BJ)": 1.11}, "dipole_e_Å": -0.26}]}, "structures": {"about": "Positions in Å of the reacting groups and the atoms that hold them, with the vacuum along +z. The slab is periodic in its plane, so two bonded atoms may be printed a cell apart. The minima and saddles are r²SCAN+rVV10's.", "the path's start": "Ge11 8.95 8.00 14.94; Ge12 11.38 7.99 15.75; Ge23 8.10 5.87 14.08; Ge24 11.90 6.13 14.12; Ge27 8.08 10.15 14.13; Ge28 11.90 9.87 14.13; Si145 8.37 7.49 18.18; Cl146 8.94 9.26 18.99; Cl147 6.68 6.78 19.05; H148 8.00 7.77 16.74; H149 9.46 6.50 18.28", "the saddle": "Ge11 8.83 8.00 14.98; Ge12 11.29 8.00 15.48; Ge23 8.08 5.83 14.10; Ge24 11.92 6.05 14.08; Ge27 8.08 10.18 14.11; Ge28 11.92 9.95 14.09; Si145 10.01 7.96 17.81; Cl146 10.68 9.85 18.27; Cl147 8.46 7.70 19.22; H148 8.74 7.97 16.72; H149 10.84 6.81 18.22", "the path's end": "Ge11 8.67 8.00 15.28; Ge12 11.17 8.00 15.27; Ge23 8.12 5.90 14.12; Ge24 11.90 6.01 14.04; Ge27 8.12 10.10 14.12; Ge28 11.90 9.99 14.03; Si145 12.17 8.04 17.40; Cl146 11.51 9.70 18.42; Cl147 11.66 6.34 18.43; H148 8.25 8.00 16.77; H149 13.65 8.10 17.37"}, "run_times": ["relaxations with the learned potential PET-MAD and D3(BJ) (144 atoms): 27 s on 8 vCPUs (AMD EPYC).", "r²SCAN+rVV10 relaxation in our DFT code, with the learned potential PET-MAD choosing the steps, 8 runs (144 to 149 atoms): 70 to 678 s each on 16 vCPUs (AMD EPYC, Intel Xeon).", "r²SCAN+rVV10 single point in our DFT code, with a search for lower electronic states, 11 runs (144 to 149 atoms): 153 to 541 s each on 16 vCPUs (AMD EPYC, AMD EPYC 9755).", "search for the step's paths with the learned potential PET-MAD and D3(BJ), 2 runs (149 to 163 atoms): 1,800 to 2,940 s each on 16 vCPUs (AMD EPYC, Intel Xeon).", "r²SCAN+rVV10 relaxation of a molecule in our DFT code, with the learned potential PET-MAD choosing the steps (5 atoms): 17 s on 8 vCPUs (AMD EPYC).", "r²SCAN+rVV10 single point of a molecule in our DFT code, with a search for lower electronic states (5 atoms): 21 s on 8 vCPUs (AMD EPYC).", "r²SCAN+rVV10 search for saddles and their ends in our DFT code, with the learned potential PET-MAD choosing the steps (149 atoms): 2,788 s on 16 vCPUs (AMD EPYC).", "search for the lowest product with the learned potential PET-MAD and D3(BJ) (149 atoms): 304 s on 16 vCPUs (AMD EPYC).", "rev-vdW-DF2 single point in our DFT code, with a search for lower electronic states, 2 runs (144 to 149 atoms): 159 to 162 s each on 16 vCPUs (AMD EPYC).", "RPBE single point in our DFT code, with a search for lower electronic states, 2 runs (144 to 149 atoms): 130 to 242 s each on 16 vCPUs (AMD EPYC).", "HSE06-D3(BJ) single point in our DFT code, with a search for lower electronic states (149 atoms): 42 s on one H100.", "rev-vdW-DF2 single point of a molecule in our DFT code, with a search for lower electronic states (5 atoms): 11 s on 8 vCPUs (AMD EPYC).", "RPBE single point of a molecule in our DFT code, with a search for lower electronic states (5 atoms): 7 s on 8 vCPUs (AMD EPYC).", "HSE06-D3(BJ) single point of a molecule in our DFT code, with a search for lower electronic states (5 atoms): 16 s on 8 vCPUs (AMD EPYC).", "HSE06-D3(BJ) single point in our DFT code, with a search for lower electronic states (144 atoms): 44 s on one H200.", "rev-vdW-DF2 single points on 3 structures in our DFT code, with a search for lower electronic states (149 atoms): 733 s on 16 vCPUs (Intel Xeon).", "RPBE single points on 3 structures in our DFT code, with a search for lower electronic states (149 atoms): 624 s on 16 vCPUs (AMD EPYC).", "HSE06-D3(BJ) single points on 3 structures in our DFT code, with a search for lower electronic states (149 atoms): 123 s on one H200.", "r²SCAN+rVV10 force constants by finite differences in our DFT code, 4 runs (144 to 149 atoms): 1,263 to 2,984 s each on 16 vCPUs (AMD EPYC).", "r²SCAN+rVV10 force constants by finite differences in our DFT code (5 atoms): 58 s on 8 vCPUs (AMD EPYC)."]}